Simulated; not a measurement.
{"material": "Pnma SrZrO₃(001) on Pm-3m FeCo(110)", "what": "A dielectric film's permittivity, and the inverse capacitance of its ideal interface, calculated in r²SCAN+rVV10", "check_against_measurements": "The interface capacitance from this method failed its check against measurements, so it is only an ideal, abrupt interface's and shouldn't be taken for a real device's. On six measured capacitors it did worse than guessing, being about 60 m²/F too low for two of amorphous Al₂O₃, for which sapphire stood in, and from 7 too low to 9 too high for the others. The permittivities were far better than guessing, but also missed the bars that were set beforehand: the static one through a few crystals with soft modes, and the electronic one narrowly.", "cell": {"method": "Both lattices are from r²SCAN+rVV10 in VASP, and the electrode is strained to fit the film. This is the pair's smallest fit, whose faces needn't be those that would grow. The learned potential PET-MAD, with D3's dispersion, relaxed 32 placings and chose the endings and how the two lie. The potential has no spin, so it held the electrode rigid, with stand-ins for any Fe or Co. r²SCAN+rVV10 in our DFT code then relaxed the stack to 0.01 eV/Å, within any symmetry that it nearly had, and with the electrode's last 3 Å held where that potential left it. In DFT the electrode started as a ferromagnet. It wasn't searched for unstable modes, and nothing tests whether the two would react.", "film": {"bulk_lattice_lengths_A": [5.826, 8.203, 5.782], "atoms": 90, "thickness_between_outer_atoms_A": 25.3, "plane_at_the_interface_before_relaxing": "2 O"}, "electrode": {"bulk_lattice_lengths_A": [2.828, 2.828, 2.828], "atoms": 40, "thickness_between_outer_atoms_A": 7.9, "plane_at_the_interface_before_relaxing": "4 Fe and 4 Co", "strain_in_the_plane": "+3.0% and +2.6%"}, "shortest_distance_across": "2.09 Å, from the electrode's Fe to the film's O"}, "definitions": "The permittivity is along the film's normal. For a film of thickness t, 1/C per area is t/(ε ε₀) plus this one interface's inverse capacitance, and a capacitor's other interface adds its own. t counts from where the film would begin if all its atoms had the density of its middle, and each Å by which that plane is moved into the film adds 11.29/ε m²/F. A negative value only means that the film acts thinner than t. The added oxide thickness is the same quantity in Å of SiO₂. The electrode's imperfect screening is included. A small part of that, the Fermi level's rise within its bands, was worked out from its levels outside the program. Here t counts from 1.19 Å above the electrode's highest atom. Our DFT code's own output counts t from the input's dielectric_boundary, midway between the two sides, and lacks that small part, so it prints another value.", "with_relaxed_ions": {"method": "r²SCAN+rVV10, on 5×3 k-points with 0.15 eV of Gaussian smearing. A charged sheet over the film draws in 3×10¹² electrons per cm², and the values come from a straight line through the potential's change in the film. The ions relax in its field, at 0 K, with the film free along its normal and in shear but clamped in its plane. Constant forces cancel those that the first relaxation left.", "program": "Our DFT code (PAW, 500 eV)", "known_error": "The permittivity was a median of 4% from measurements at room temperature, on 39 crystals, but four of the five measured above 30 came out 18 to 110% too high. The inverse capacitance failed its check, and in trials on about 40 stacks a thicker film, a tighter relaxation or an electrode's finer k-mesh moved it by up to 0.8 m²/F, but for one that then fell into another structure.", "warnings": ["Some of these results are doubtful; see the notes after them."], "moment_of_the_cell_bohr_magnetons": 96.5, "errors_from_the_lines_bend_and_any_leak_alone": {"permittivity": 1.0, "inverse_capacitance_m2_per_F": 0.2}, "static_permittivity": 31.9, "inverse_interface_capacitance_m2_per_F": 0.0, "added_oxide_thickness_A": 0.0, "notes_on_the_results": {"warnings": ["The gate stack's results may be inaccurate because the permittivity varies by 4.5% near the middle of the film. Use a thicker film of one material.", "So high a permittivity rests on a soft mode, and is very sensitive to the lattice and the temperature."]}}, "with_frozen_ions": {"method": "r²SCAN+rVV10, on 5×3 k-points with 0.15 eV of Gaussian smearing. A charged sheet over the film draws in 3×10¹² electrons per cm², and the values come from a straight line through the potential's change in the film. The ions are frozen.", "program": "Our DFT code (PAW, 500 eV)", "known_error": "The permittivity was 5% too high on average, against 36 measured crystals. This inverse capacitance wasn't compared with measurements. A k-mesh twice as fine moved it by up to 0.3 m²/F on ten electrodes. VASP repeated it within 0.5 on five of the six stacks that had a value in both codes.", "moment_of_the_cell_bohr_magnetons": 96.5, "errors_from_the_lines_bend_and_any_leak_alone": {"permittivity": 0.002, "inverse_capacitance_m2_per_F": 0.02}, "electronic_permittivity": 4.28, "inverse_interface_capacitance_m2_per_F": -1.3, "added_oxide_thickness_A": -0.5}, "bulk_crystal": {"method": "The dielectric response of the film's bulk crystal in r²SCAN+rVV10, along the film's normal, at 0 K and in a fixed cell", "program": "our DFT code", "known_error": "Against measurements, the electronic value was 5% too high on average (41 crystals). The static one was a median of 5% off (43), but up to 60% too high where a mode is soft, and over three times too high in rutile.", "pressure_at_this_lattice_GPa": -0.5, "static_permittivity": 31.2, "electronic_permittivity": 4.29}, "structure": {"about": "As relaxed above. The first 90 atoms are the film's.", "cell_in_the_plane_A": [[5.826, 0.0], [0.0, 8.203]], "symbols": "O O O Sr Zr Zr Sr O O O O O O Sr Zr Zr Sr O O O O O O Sr Zr Zr Sr O O O O O O Sr Zr Zr Sr O O O O O O Sr Zr Zr Sr O O O O O O Sr Zr Zr Sr O O O O O O Sr Zr Zr Sr O O O O O O Sr Zr Zr Sr O O O O O O Sr Zr Zr Sr O O O Fe Co Fe Co Fe Co Fe Co Fe Co Fe Co Fe Co Fe Co Fe Co Fe Co Fe Co Fe Co Fe Co Fe Co Fe Co Fe Co Fe Co Fe Co Fe Co Fe Co", "positions_A": "1.82 3.59 40.55; 1.82 -0.41 40.55; 5.51 5.69 40.05; 2.99 1.59 39.68; 0.15 7.69 39.60; 0.15 3.69 39.60; 2.97 5.69 39.86; 5.57 1.59 39.59; 4.03 3.82 38.46; 4.03 7.56 38.46; 1.02 3.90 37.85; 1.02 7.48 37.85; 2.63 1.59 37.19; 5.53 5.69 36.74; 2.85 -0.45 36.78; 2.85 3.63 36.78; 0.07 1.59 36.74; 2.93 5.69 36.39; 4.48 3.31 35.53; 4.48 -0.14 35.53; 1.59 3.34 35.08; 1.59 -0.16 35.08; 0.00 5.69 34.29; 3.00 1.59 33.91; -0.07 -0.46 33.87; -0.07 3.63 33.87; 2.65 5.69 33.86; 5.63 1.59 33.44; 4.06 3.96 32.65; 4.06 7.42 32.65; 1.15 3.96 32.21; 1.15 7.42 32.21; 2.71 1.59 31.41; 5.55 5.69 31.03; 2.83 -0.46 30.99; 2.83 3.64 30.99; 0.09 1.59 30.94; 2.93 5.69 30.56; 4.49 3.32 29.76; 4.49 -0.14 29.76; 1.58 3.32 29.33; 1.58 -0.14 29.33; 0.02 5.69 28.53; 3.00 1.59 28.14; -0.09 -0.46 28.10; -0.09 3.64 28.10; 2.64 5.69 28.07; 5.63 1.59 27.67; 4.06 3.96 26.88; 4.06 7.42 26.88; 1.15 3.96 26.44; 1.15 7.42 26.44; 2.72 1.59 25.64; 5.56 5.69 25.24; 2.83 -0.46 25.21; 2.83 3.64 25.21; 0.10 1.59 25.18; 2.93 5.69 24.78; 4.52 3.34 24.02; 4.52 -0.16 24.02; 1.60 3.33 23.54; 1.60 -0.15 23.54; 0.02 5.69 22.70; 2.99 1.59 22.33; -0.09 -0.45 22.34; -0.09 3.62 22.34; 2.65 5.69 22.29; 5.61 1.59 21.94; 4.02 3.88 21.16; 4.02 7.50 21.16; 1.11 3.86 20.63; 1.11 7.52 20.63; 2.72 1.59 19.70; 5.58 5.69 19.48; 2.84 7.72 19.46; 2.84 3.65 19.46; 0.02 1.59 19.40; 2.90 5.69 19.22; 4.56 3.52 18.28; 4.56 -0.34 18.28; 1.77 3.55 17.63; 1.77 -0.38 17.63; 5.70 5.69 17.01; 3.07 1.58 16.69; 0.01 -0.46 16.59; 0.01 3.65 16.59; 2.99 5.68 16.68; 5.71 1.59 16.82; 4.13 3.71 15.29; 4.13 7.70 15.29; 2.66 3.47 6.00; 4.12 1.42 6.00; 2.66 1.42 7.94; 4.12 3.47 7.94; 2.66 3.47 9.91; 4.11 1.42 9.91; 2.66 1.42 11.91; 4.10 3.47 11.87; 2.57 3.48 13.91; 4.14 1.39 13.77; 2.66 7.57 6.00; 4.12 5.52 6.00; 2.66 5.52 7.94; 4.12 7.57 7.94; 2.66 7.57 9.91; 4.11 5.52 9.91; 2.66 5.52 11.91; 4.10 7.57 11.87; 2.56 7.58 13.91; 4.14 5.50 13.79; 5.57 3.47 6.00; 1.20 1.42 6.00; 5.57 1.42 7.94; 1.20 3.47 7.94; 5.57 3.47 9.91; 1.21 1.42 9.92; 5.57 1.42 11.87; 1.22 3.47 11.88; 5.62 3.48 13.77; 1.18 1.43 13.82; 5.57 7.57 6.00; 1.20 5.52 6.00; 5.57 5.52 7.94; 1.20 7.57 7.94; 5.57 7.57 9.91; 1.21 5.52 9.92; 5.57 5.52 11.87; 1.22 7.57 11.88; 5.63 7.56 13.77; 1.18 5.53 13.82"}, "run_times": ["structure search with the learned potential PET-MAD and D3 (130 atoms): 320 s on 16 vCPUs (AMD EPYC).", "r²SCAN+rVV10 relaxation of the stack in our DFT code (130 atoms): 1,758 s on 32 vCPUs (AMD EPYC).", "r²SCAN+rVV10 gating of the stack with frozen ions in our DFT code (130 atoms): 1,306 s on 32 vCPUs (AMD EPYC).", "r²SCAN+rVV10 gating of the stack with relaxed ions in our DFT code (130 atoms): 8,988 s on 60 vCPUs (Intel Xeon).", "r²SCAN+rVV10 dielectric response of the bulk crystal in our DFT code (20 atoms): 129 s on 16 vCPUs (AMD EPYC)."]}